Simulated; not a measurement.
{"formula": "PaCrAl", "space_group": "C2/m", "property": "Bader charges", "method": {"name": "r²SCAN, with Bader's analysis of the density", "program": "our DFT code", "known_error": "In our tests on over 100 crystals, our DFT code's and VASP's mean charges of an element differed by 0.01 e in the median, and by about 0.3 e at most, in perchlorates, where our DFT code's match a calculation with all the electrons."}, "notes": ["A Bader charge is not an oxidation state: in a salt it's usually smaller, and in an alloy it also counts how the atoms share the space.", "Our own script averages the atoms' charges, and gives any maximum of the density on a bond between two like atoms of a non-metal or metalloid to those atoms.", "Electrons between the atoms, as in an electride, count as an atom's unless the density has a maximum there.", "The values leave out spin–orbit coupling.", "The remaining notes are on the crystal's structure and ground state.", "Few compounds of Pa have been made, so a missing competing phase is likelier than usual.", "r²SCAN puts the magnetic metals Cr, Fe and Co too low in energy beside many of their compounds, so one that has been made can seem unstable, most of all where that element is among its competing phases.", "DFT can miss strong correlation in the 5f bands of protactinium, so the real states at the Fermi level may be quite different."], "structure": {"cell": {"a": 10.832, "b": 4.525, "c": 4.642, "beta": 101.5}, "sites": [["Pa", "4i", 0.1321, 0, 0.3048], ["Cr", "4i", 0.1921, 0, 0.8751], ["Al", "4i", 0.4215, 0, 0.2135]], "relaxed_in": "r²SCAN", "starting_structure": "a calculated one from the Open Quantum Materials Database"}, "values": {"mean_charges_e": {"Pa": 0.75, "Cr": -0.82, "Al": 0.08}, "mean_basin_volumes_Å3": {"Pa": 23.3, "Cr": 16.2, "Al": 16.3}}, "ground_state": {"method": "r²SCAN", "program": "our DFT code", "energy_above_hull_meV_per_atom": 106, "magnetic_order": "none"}, "run_times": {"this_property": ["Our DFT code, r²SCAN single point with Bader charges (6 atoms, 864 k-points): 51 s on 4 vCPUs (AMD EPYC)."]}}